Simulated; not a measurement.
{"formula": "Ba2GaTe4", "space_group": "P2_1/m", "property": "lattice thermal conductivity", "of": {"temperature_K": 300}, "method": {"name": "harmonic phonons by finite displacements in r²SCAN+rVV10", "program": "Our DFT code for the forces and phonopy 4.13 for the interpolation, with our own scripts for the force constants and sums", "known_error": "In our tests of r²SCAN, 11 of 136 crystals with a measured structure had an imaginary mode, and in 7 crystals whose lowest mode was at 20i to 73i cm⁻¹, VASP's lay within 9 cm⁻¹ of it."}, "notes": ["The electrons are smeared by 0.15 eV, which weakens any anomaly that comes from the Fermi surface.", "In a metal an imaginary mode can depend on the functional: in our test on a compound without moments, one of about 70i cm⁻¹ in r²SCAN was a real 75 in PBEsol.", "The k-points can move a metal's low modes far: in our tests a denser mesh raised one by half in one metal, and made a large imaginary one real in another.", "Wavevectors q are in the reciprocal axes of the conventional cell.", "The values leave out spin–orbit coupling."], "caution": "Some of these results are doubtful; see the notes after them.", "structure": {"cell": {"a": 8.066, "b": 6.749, "c": 9.806, "beta": 107.63}, "sites": [["Ba", "2e", 0.2249, 0.25, 0.4293], ["Ba", "2e", 0.2578, 0.25, 0.9419], ["Ga", "2e", 0.7548, 0.25, 0.8107], ["Te", "2e", 0.9009, 0.25, 0.0835], ["Te", "2e", 0.92, 0.25, 0.6212], ["Te", "4f", 0.4933, 0.5095, 0.7374]], "relaxed_in": "r²SCAN+rVV10", "starting_structure": "a calculated one from the Alexandria database"}, "values": {"conductivity_W_per_m_K": null}, "ground_state": {"method": "r²SCAN+rVV10", "program": "our DFT code", "energy_above_hull_meV_per_atom": 20, "magnetic_order": "none"}, "notes_on_the_results": {"notes": ["No conductivity was calculated, since the Boltzmann equation needs every phonon to be real.", "The imaginary modes weren't calculated again with more k-points, although too few can make one where the bands are steep.", "There are imaginary modes at 4 of the 8 wavevectors that were calculated. The lowest calculated mode is 111i cm⁻¹ at q = (0, 1/2, 1/2). It has 97% of its kinetic energy on Te, and moves the atoms mostly along b. Te moves furthest. So the crystal, as calculated, would distort at 0 K, unless zero-point motion prevents it. Heat can make such a structure stable, which harmonic phonons can't show."]}, "run_times": {"this_property": ["Our DFT code, r²SCAN+rVV10 single point, 110 runs: from 14 s (14 atoms, 96 k-points) to 2.4 min (28 atoms, 48 k-points) on 16 vCPUs, summing to 1.9 h.", "phonopy, phonon spectrum and thermal properties from given force constants (14 atoms): 2 s on 4 vCPUs (AMD EPYC).", "phonopy, phonon density of states from given force constants (14 atoms): 2 s on 4 vCPUs (AMD EPYC).", "Together these used 30 vCPU-hours."]}}